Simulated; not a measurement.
{"formula": "BaSrPt", "space_group": "P3m1", "property": "one free layer's structure and bands, and the energy to peel it off the crystal", "method": {"name": "r²SCAN+rVV10", "program": "dft", "known_error": "Layers with moments or a Hubbard U are all but untested against measurement, and in our tests of r²SCAN+rVV10 on others its exfoliation energies lay within the wide scatter of measurements for three crystals and 35% under the one measurement for a fourth, and of gapless layers only graphene has been compared, whose work function it put 0.3 eV too low."}, "notes": ["The layer is polar, so its work functions are for its lower face and then its upper one, by the heights in its structure.", "The layer's values leave out spin–orbit coupling.", "r²SCAN can give a metal moments that the real one lacks, so the layer's may be false, and so may the bands that it has with them.", "The layer was relaxed with about 14 Å of vacuum between its images, keeping its symmetry, and wasn't tested for distortions or unstable vibrations. Its cell is converged to about 0.3% by its stress, with any steps made between relaxations in fixed cells.", "The space group and the ground state are the bulk crystal's, as are the sizes of the errors in the later notes, though their warnings about the method hold for the layer too."], "caution": "Some of these results are doubtful; see the notes after them.", "structure": {"free_layer": {"layer_group_in_its_standard_setting": "p3m1", "cell": {"a": 4.459, "b": 4.459, "gamma": 120.0}, "columns": ["element", "x", "y", "height_Å"], "atoms": [["Ba", 0.0, 0.0, -1.606], ["Sr", 0.6667, 0.3333, 1.606], ["Pt", 0.3333, 0.6667, 0.05]], "relaxed_in": "r²SCAN+rVV10"}, "bulk_crystal": {"cell": {"a": 4.439, "c": 7.279}, "sites": [["Ba", "1a", 0, 0, 0], ["Sr", "1b", "1/3", "2/3", 0.4538], ["Pt", "1c", "2/3", "1/3", 0.2338]], "relaxed_in": "r²SCAN+rVV10", "starting_structure": "a calculated one from the Alexandria database"}}, "values": {"exfoliation_energy_meV_per_Å2": 36.7, "exfoliation_energy_meV_per_atom": 209, "exfoliation_energy_from_a_better_stacking_meV_per_Å2": 37.4, "layer_band_gap_eV": 0.0, "layer_states_at_fermi_level_per_eV_per_atom": 0.82, "layer_work_function_eV": [2.79, 2.81], "layer_step_in_vacuum_level_eV": 0.02, "layer_magnetic_order": "ferromagnetic", "layer_net_moment_μB_per_formula_unit": 0.32, "layer_thickness_between_outermost_nuclei_Å": 3.21, "layer_strain_when_freed_percent": 0.5, "layer_spacing_in_the_crystal_Å": 7.28, "shortest_contact_between_layers_Å": 4.73}, "ground_state": {"method": "r²SCAN+rVV10", "program": "dft", "energy_above_hull_meV_per_atom": 35, "magnetic_order": "none"}, "notes_on_the_results": {"notes": ["Those differ slightly, which adds to the error of any difference between the runs, and can by itself fail a check.", "By an estimate from runs of rigid layers, the crystal would gain 0.7 meV/Å² by sliding its layers to another stacking.", "Unlike the crystal, the free layer has moments, from a start with parallel spins, which alone was tried.", "The shortest contact between the crystal's layers is Ba–Sr, which may be partly a chemical bond, unlike those in the van der Waals crystals of our tests."]}, "run_times": {"this_property": ["r²SCAN+rVV10 single point, 4 runs (3 atoms, 1,521 k-points): 17 to 43 s each on 4 vCPUs (AMD EPYC), summing to 1.9 min.", "r²SCAN+rVV10 single point (3 atoms, 1,521 k-points): 23 s on 16 vCPUs (AMD EPYC).", "r²SCAN+rVV10 single point, 4 runs (3 atoms, 169 k-points, cell with vacuum): from 25 s to 67 s (spin-polarised) on 4 vCPUs (AMD EPYC), summing to 3.6 min.", "r²SCAN+rVV10 relaxation in a fixed cell, 3 runs (3 atoms, 169 k-points, spin-polarised, cell with vacuum, 4 steps): 40 to 65 s each on 16 vCPUs (AMD EPYC), summing to 2.8 min.", "r²SCAN+rVV10 single point with band energies (3 atoms, 169 k-points, bands at 111 k-points, spin-polarised, cell with vacuum): 26 s on 16 vCPUs (AMD EPYC).", "Together these used 80 vCPU-minutes."]}}